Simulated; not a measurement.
{"formula": "La2PdSn2", "space_group": "C2/m", "property": "orbital make-up of the electronic states", "method": {"name": "r²SCAN, with Löwdin's projections of the states", "program": "our DFT code", "known_error": "In our tests on 61 crystals, our DFT code and VASP agreed within 0.05 eV on a centre and 1 point on a share nine times in ten, but another choice of orbitals often changes a share by 10 to 60% of itself, and typically moves a centre by 0.1 eV, or by 0.3 for an early metal's d and 0.7 for a metal's p."}, "notes": ["Our DFT code projects the states on free atoms' orbitals, made orthogonal by Löwdin's method, and our own script averages over energy, so counts and shares are approximate.", "A shell's centre is the mean energy of the middle 80% of its filled states, over all its element's atoms, and its marks are the means around their 10% and 90% points. Its count includes its share of the bonds, so a formally empty shell has one too.", "Energies are from the Fermi level, and states are counted down to −12 eV, or −17 for La 5d, Sn 5s and Sn 5p. A shell may have gaps between its marks, so its centre is a mean and needn't be a level. Weight in a distant band can pull a mark far out, and the centre too.", "Densities of states are of both spins, and are converged to about 5%, except beside narrow peaks and in dips. Those at the Fermi level are averaged over about 0.1 eV, so beside a steep edge they take in its tail.", "The rest of the states lies in shells that aren't named, such as most elements' outer s, or in no orbital, as between the atoms. Most metals' empty p shells aren't projected on, so their neighbours' counts and shares take in part of that weight.", "The d shell of La is wide enough to take in part of the neighbours' states, so its weight in the filled states and at the Fermi level can be too high.", "The f shell of La is empty in the free atom, so its count is mixed in from other states, and its weight in the filled states and at the Fermi level depends much on the projection.", "These states are calculated without spin–orbit coupling, which would split Sn 5p."], "structure": {"cell": {"a": 11.697, "b": 4.606, "c": 12.103, "beta": 118.73}, "sites": [["La", "4i", 0.0552, 0, 0.354], ["La", "4i", 0.1922, 0, 0.1099], ["Pd", "4i", 0.2659, 0, 0.6887], ["Sn", "4i", 0.3661, 0, 0.4104], ["Sn", "4i", 0.4809, 0, 0.1161]], "relaxed_in": "r²SCAN", "starting_structure": "a calculated one from the Open Quantum Materials Database"}, "values": {"filled_shells": {"La 5d": {"electrons_per_atom": 2.0, "centre_eV": -2.13, "lower_mark_eV": -6.2, "upper_mark_eV": -0.4}, "La 4f": {"electrons_per_atom": 0.2, "centre_eV": -1.54, "lower_mark_eV": -4.2, "upper_mark_eV": -0.3}, "Pd 4d": {"electrons_per_atom": 9.3, "centre_eV": -3.16, "lower_mark_eV": -3.8, "upper_mark_eV": -2.0}, "Sn 5s": {"electrons_per_atom": 1.3, "centre_eV": -7.48, "lower_mark_eV": -8.7, "upper_mark_eV": -4.4}, "Sn 5p": {"electrons_per_atom": 2.9, "centre_eV": -2.12, "lower_mark_eV": -4.3, "upper_mark_eV": -0.7}}, "states_at_the_fermi_level_per_eV_per_atom": 0.53, "mean_states_per_eV_per_atom_in_ranges_from_the_fermi_level": {"−1.5 to 0 eV": 0.66, "−0.3 to 0 eV": 0.35, "0 to 0.3 eV": 0.79, "0 to 1.5 eV": 0.74}, "shares_at_the_fermi_level_percent": {"La 5d": 63, "Sn 5p": 18, "Pd 4d": 7, "La 4f": 5, "Sn 5s": 1, "the rest": 6}, "states_at_the_fermi_level_per_eV_per_atom_of_its_element": {"La 5d": 0.84, "La 4f": 0.06, "Pd 4d": 0.18, "Sn 5s": 0.014, "Sn 5p": 0.24}}, "ground_state": {"method": "r²SCAN", "program": "our DFT code", "energy_above_hull_meV_per_atom": 20, "magnetic_order": "none"}, "notes_on_the_results": {"notes": ["Within 1.5 eV of the Fermi level the density of states, per eV and atom and averaged over about 0.1 eV, is highest (1.71) at the upper end of that range. Within 1.5 eV of the Fermi level it is lowest (0.33) at −0.20 eV."]}, "run_times": {"this_property": ["Our DFT code, r²SCAN single point with density of states (10 atoms, 9×9×9 k-mesh, 16×16×16 k-mesh for the density of states): 2.7 min on 16 vCPUs (Intel Xeon)."]}}